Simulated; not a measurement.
{"formula": "Sr3BiP", "space_group": "Pnma", "property": "infrared spectrum", "method": {"name": "r²SCAN+rVV10, from the harmonic vibrations at Γ and the Born charges, with the response to a field in r²SCAN", "program": "dft", "known_error": "In our tests of r²SCAN on 200 measured infrared and Raman lines of 41 crystals, half of the frequencies were within 1.6% and nine in ten within 7%, soft ones worst, but no intensity was compared with a measurement."}, "notes": ["By symmetry, the optical modes are 7Ag + 5B1g + 7B2g + 5B3g, seen in Raman spectra alone; 9B1u + 7B2u + 9B3u, seen in infrared spectra alone; and 8Au, seen in neither.", "Only a few kinds of bond are examined in naming a mode's motion, so it may also stretch others.", "The lines are at their harmonic, transverse frequencies. Stability away from Γ wasn't calculated. Intensities are areas, averaged over directions and for a mole of the formula as it's written. A relative one has the largest as 100, and is null where symmetry forbids the line. Brackets give the direction of the field that is absorbed. Only the main shares of the kinetic energy are given.", "The values leave out spin–orbit coupling.", "The remaining notes are on the crystal's structure and ground state.", "Without spin–orbit coupling, the gap in r²SCAN+rVV10 of a compound of Pb, Bi or Po can be far wider than the real one, as it is in PbTe and Bi₂Te₃.", "With spin–orbit coupling a gap in r²SCAN+rVV10 is usually too narrow, so it needn't be nearer the real one than the gap without."], "caution": "Some of these results are doubtful; see the notes after them.", "values": {"infrared_active_lines": 25, "strongest_line_cm-1": 230, "its_intensity_km_per_mol": 420, "total_intensity_km_per_mol": 1730, "highest_polar_longitudinal_frequency_cm-1": 281, "lines": [{"frequency_cm-1": 30, "symmetry": "Au", "relative_intensity": null, "raman_active": false, "kinetic_energy": "Bi 51%, Sr 47%"}, {"frequency_cm-1": 44, "symmetry": "B2u (∥ b)", "relative_intensity": 15, "raman_active": false, "kinetic_energy": "Sr 73%, Bi 24%"}, {"frequency_cm-1": 45, "symmetry": "B1g", "relative_intensity": null, "raman_active": true, "kinetic_energy": "Bi 55%, Sr 45%"}, {"frequency_cm-1": 46, "symmetry": "Ag", "relative_intensity": null, "raman_active": true, "kinetic_energy": "Bi 74%, Sr 26%"}, {"frequency_cm-1": 47, "symmetry": "B2g", "relative_intensity": null, "raman_active": true, "kinetic_energy": "Bi 81%, Sr 19%"}, {"frequency_cm-1": 47, "symmetry": "B3u (∥ a)", "relative_intensity": 4, "raman_active": false, "kinetic_energy": "Bi 70%, Sr 28%"}, {"frequency_cm-1": 49, "symmetry": "B1u (∥ c)", "relative_intensity": 0, "raman_active": false, "kinetic_energy": "Bi 62%, Sr 36%"}, {"frequency_cm-1": 50, "symmetry": "Ag", "relative_intensity": null, "raman_active": true, "kinetic_energy": "Sr 76%, Bi 24%"}, {"frequency_cm-1": 51, "symmetry": "B3g", "relative_intensity": null, "raman_active": true, "kinetic_energy": "Bi 74%, Sr 26%"}, {"frequency_cm-1": 54, "symmetry": "Au", "relative_intensity": null, "raman_active": false, "kinetic_energy": "Sr 66%, Bi 34%"}, {"frequency_cm-1": 56, "symmetry": "B1g", "relative_intensity": null, "raman_active": true, "kinetic_energy": "Sr 79%, Bi 21%"}, {"frequency_cm-1": 62, "symmetry": "B1u (∥ c)", "relative_intensity": 14, "raman_active": false, "kinetic_energy": "Sr 74%, Bi 25%"}, {"frequency_cm-1": 65, "symmetry": "B2g", "relative_intensity": null, "raman_active": true, "kinetic_energy": "Sr 61%, Bi 39%"}, {"frequency_cm-1": 69, "symmetry": "Ag", "relative_intensity": null, "raman_active": true, "kinetic_energy": "Bi 73%, Sr 27%"}, {"frequency_cm-1": 70, "symmetry": "B3g", "relative_intensity": null, "raman_active": true, "kinetic_energy": "Sr 77%, Bi 23%"}, {"frequency_cm-1": 72, "symmetry": "B3u (∥ a)", "relative_intensity": 6, "raman_active": false, "kinetic_energy": "Sr 62%, Bi 35%"}, {"frequency_cm-1": 73, "symmetry": "B2g", "relative_intensity": null, "raman_active": true, "kinetic_energy": "Bi 56%, Sr 44%"}, {"frequency_cm-1": 75, "symmetry": "B2u (∥ b)", "relative_intensity": 6, "raman_active": false, "kinetic_energy": "Sr 59%, Bi 29%"}, {"frequency_cm-1": 76, "symmetry": "Ag", "relative_intensity": null, "raman_active": true, "kinetic_energy": "Sr 96%"}, {"frequency_cm-1": 77, "symmetry": "B3u (∥ a)", "relative_intensity": 1, "raman_active": false, "kinetic_energy": "Sr 95%"}, {"frequency_cm-1": 77, "symmetry": "Au", "relative_intensity": null, "raman_active": false, "kinetic_energy": "Sr 78%"}, {"frequency_cm-1": 78, "symmetry": "B1u (∥ c)", "relative_intensity": 0, "raman_active": false, "kinetic_energy": "Sr 67%, Bi 28%"}, {"frequency_cm-1": 86, "symmetry": "Au", "relative_intensity": null, "raman_active": false, "kinetic_energy": "Sr 79%, P 21%"}, {"frequency_cm-1": 92, "symmetry": "B3u (∥ a)", "relative_intensity": 0, "raman_active": false, "kinetic_energy": "Sr 62%, Bi 26%"}, {"frequency_cm-1": 95, "symmetry": "B2g", "relative_intensity": null, "raman_active": true, "kinetic_energy": "Sr 88%"}, {"frequency_cm-1": 99, "symmetry": "B2u (∥ b)", "relative_intensity": 3, "raman_active": false, "kinetic_energy": "Sr 83%"}, {"frequency_cm-1": 99, "symmetry": "B1u (∥ c)", "relative_intensity": 0, "raman_active": false, "kinetic_energy": "Sr 68%, Bi 27%"}, {"frequency_cm-1": 99, "symmetry": "B1g", "relative_intensity": null, "raman_active": true, "kinetic_energy": "Sr 79%, Bi 21%"}, {"frequency_cm-1": 112, "symmetry": "Ag", "relative_intensity": null, "raman_active": true, "kinetic_energy": "Sr 78%, Bi 22%"}, {"frequency_cm-1": 112, "symmetry": "B1u (∥ c)", "relative_intensity": 7, "raman_active": false, "kinetic_energy": "Sr 93%"}, {"frequency_cm-1": 112, "symmetry": "B3u (∥ a)", "relative_intensity": 2, "raman_active": false, "kinetic_energy": "Sr 87%"}, {"frequency_cm-1": 113, "symmetry": "Au", "relative_intensity": null, "raman_active": false, "kinetic_energy": "Sr 87%"}, {"frequency_cm-1": 113, "symmetry": "B3g", "relative_intensity": null, "raman_active": true, "kinetic_energy": "Sr 98%"}, {"frequency_cm-1": 114, "symmetry": "B2u (∥ b)", "relative_intensity": 11, "raman_active": false, "kinetic_energy": "Sr 89%"}, {"frequency_cm-1": 116, "symmetry": "Ag", "relative_intensity": null, "raman_active": true, "kinetic_energy": "Sr 97%"}, {"frequency_cm-1": 117, "symmetry": "B3u (∥ a)", "relative_intensity": 20, "raman_active": false, "kinetic_energy": "Sr 83%"}, {"frequency_cm-1": 120, "symmetry": "B1u (∥ c)", "relative_intensity": 11, "raman_active": false, "kinetic_energy": "Sr 83%"}, {"frequency_cm-1": 123, "symmetry": "B2g", "relative_intensity": null, "raman_active": true, "kinetic_energy": "Sr 90%"}, {"frequency_cm-1": 127, "symmetry": "B1g", "relative_intensity": null, "raman_active": true, "kinetic_energy": "Sr 100%"}, {"frequency_cm-1": 128, "symmetry": "Ag", "relative_intensity": null, "raman_active": true, "kinetic_energy": "Sr 99%"}, {"frequency_cm-1": 131, "symmetry": "B3g", "relative_intensity": null, "raman_active": true, "kinetic_energy": "Sr 100%"}, {"frequency_cm-1": 134, "symmetry": "B2g", "relative_intensity": null, "raman_active": true, "kinetic_energy": "Sr 99%"}, {"frequency_cm-1": 155, "symmetry": "B1g", "relative_intensity": null, "raman_active": true, "kinetic_energy": "Sr 98%"}, {"frequency_cm-1": 167, "symmetry": "B2g", "relative_intensity": null, "raman_active": true, "kinetic_energy": "Sr 100%"}, {"frequency_cm-1": 173, "symmetry": "B3g", "relative_intensity": null, "raman_active": true, "kinetic_energy": "Sr 100%"}, {"frequency_cm-1": 223, "symmetry": "B1u (∥ c)", "relative_intensity": 30, "raman_active": false, "kinetic_energy": "P 88%", "motion": "stretches Sr–P"}, {"frequency_cm-1": 226, "symmetry": "Au", "relative_intensity": null, "raman_active": false, "kinetic_energy": "P 86%", "motion": "stretches Sr–P"}, {"frequency_cm-1": 228, "symmetry": "B2u (∥ b)", "relative_intensity": 20, "raman_active": false, "kinetic_energy": "P 80%, Sr 20%", "motion": "stretches Sr–P"}, {"frequency_cm-1": 230, "symmetry": "B3u (∥ a)", "relative_intensity": 100, "raman_active": false, "kinetic_energy": "P 79%, Sr 21%", "motion": "stretches Sr–P"}, {"frequency_cm-1": 236, "symmetry": "B3u (∥ a)", "relative_intensity": 0, "raman_active": false, "kinetic_energy": "P 96%", "motion": "stretches Sr–P"}, {"frequency_cm-1": 238, "symmetry": "B2u (∥ b)", "relative_intensity": 2, "raman_active": false, "kinetic_energy": "P 96%", "motion": "stretches Sr–P"}, {"frequency_cm-1": 240, "symmetry": "Au", "relative_intensity": null, "raman_active": false, "kinetic_energy": "P 84%, Sr 16%", "motion": "stretches Sr–P"}, {"frequency_cm-1": 241, "symmetry": "B1u (∥ c)", "relative_intensity": 67, "raman_active": false, "kinetic_energy": "P 89%", "motion": "stretches Sr–P"}, {"frequency_cm-1": 253, "symmetry": "B2u (∥ b)", "relative_intensity": 81, "raman_active": false, "kinetic_energy": "P 82%, Sr 18%", "motion": "stretches Sr–P"}, {"frequency_cm-1": 255, "symmetry": "B1u (∥ c)", "relative_intensity": 1, "raman_active": false, "kinetic_energy": "P 98%", "motion": "stretches Sr–P"}, {"frequency_cm-1": 255, "symmetry": "Au", "relative_intensity": null, "raman_active": false, "kinetic_energy": "P 87%", "motion": "stretches Sr–P"}, {"frequency_cm-1": 271, "symmetry": "B3u (∥ a)", "relative_intensity": 9, "raman_active": false, "kinetic_energy": "P 95%", "motion": "stretches Sr–P"}]}, "structure": {"cell": {"a": 8.311, "b": 11.267, "c": 7.872}, "sites": [["Sr", "4c", 0.043, 0.25, 0.1076], ["Sr", "8d", 0.1959, 0.0546, 0.6923], ["Bi", "4c", 0.4317, 0.25, 0.9802], ["P", "4a", 0, 0, 0]], "relaxed_in": "r²SCAN+rVV10", "starting_structure": "a guess, made by putting other elements into another crystal's structure, and relaxing or resizing it with learned potentials"}, "ground_state": {"method": "r²SCAN+rVV10", "program": "dft", "energy_above_hull_meV_per_atom": 0, "magnetic_order": "none"}, "notes_on_the_results": {"notes": ["The second strongest line, at 253 cm⁻¹, is 81% as strong as the strongest, so a small error could make them change places.", "The Born charges, as means over directions and each element's atoms, are 2.13 for Sr, −2.92 for Bi and −3.46 for P. A line's dipole needn't follow from the mean Born charges, since their principal values run from 1.71 to 2.51 for Sr."]}, "run_times": {"this_property": ["r²SCAN+rVV10 finite-difference Γ-point phonons with their ground state (20 atoms, 36 k-points): 2.5 min on 16 vCPUs (AMD EPYC).", "r²SCAN DFPT permittivity and Born charges with their ground state (20 atoms, 36 k-points, 144-point k-mesh for the density and further k-points of its own for the field's response): 2.8 min on 16 vCPUs (AMD EPYC).", "Together these used 84 vCPU-minutes."]}}